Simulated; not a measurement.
{"formula": "Cs3Er2PuS6", "space_group": "C2/m", "property": "magnetic ground state among collinear orders", "method": {"name": "r²SCAN+rVV10", "program": "Our DFT code, and our DFT code for spin–orbit coupling", "known_error": "On compounds of Ce, Yb and the actinides in our tests, it told rightly whether a magnet has a net moment or is an antiferromagnet in 29 of 41, and gave moments to 30 of 43 that have no magnetic order."}, "notes": ["The moments are spins alone, and a site's is that within a sphere whose radius is about 0.4 of its atom's shortest bond.", "The values with spin–orbit coupling rest on a further run, with no atom moved and the spins started along c. All the others leave it out. A small change in an actinide's spin doesn't show that the coupling matters little.", "Er is calculated as trivalent, with its 4f electrons held in the core, so their moment and levels are left out. Its PAW file is pslibrary's, regenerated with an added f projector that was set by agreement with VASP.", "A partly filled 5f shell has several states in r²SCAN, and a calculation can end in one that is up to 0.1 eV per atom above the lowest, with another gap and another ranking of the magnetic orders.", "The moments on plutonium are the spins alone, without the orbital moment, which opposes the spin and is usually as large or larger. The real moments on plutonium, and their order, may be quite different, or they may vanish. With five 5f electrons plutonium's real moment is about 1 μB at most, and with six it is zero, so a larger spin here doesn't mean a larger real moment.", "r²SCAN puts the filled 5f levels of plutonium too high and the empty ones too low, so the real gap may be much wider than r²SCAN's.", "With spin–orbit coupling a gap in r²SCAN+rVV10 is usually too narrow, so it needn't be nearer the real one than the gap without."], "caution": "Some of these results are doubtful; see the notes after them.", "structure": {"cell": {"a": 7.032, "b": 12.231, "c": 8.341, "beta": 106.39}, "sites": [["Cs", "2a", 0, 0, 0], ["Cs", "4g", 0, 0.3342, 0], ["Er", "4h", 0, 0.1667, 0.5], ["Pu", "2d", 0, 0.5, 0.5], ["S", "4i", 0.2193, 0, 0.6819], ["S", "8j", 0.231, 0.329, 0.6823]], "relaxed_in": "r²SCAN+rVV10", "starting_structure": "a calculated one from the Alexandria database"}, "values": {"magnetic_order_without_4f_moments": "ferromagnetic", "kind_of_order_is_decided_in_this_method": false, "net_moment_without_4f_moments_μB_per_formula_unit": 5.0, "magnetisation_without_4f_moments_T": 0.17, "site_moments_without_4f_moments_μB": {"Pu": 4.73}, "with_spin_orbit": {"sizes_of_spin_moments_without_4f_moments_μB": {"Pu": 4.55}, "net_spin_moment_without_4f_moments_μB_per_formula_unit": 4.85}, "without_it_on_the_same_k_points": {"sizes_of_spin_moments_without_4f_moments_μB": {"Pu": 4.73}, "net_spin_moment_without_4f_moments_μB_per_formula_unit": 5.0}, "list_of_orders": [{"order": "spins opposed in all of the Pu–Pu pairs at 7.03 Å, half at 7.05 Å and none at 8.34 Å", "energy_meV_per_magnetic_atom": -0.3}, {"order": "spins opposed in all of the Pu–Pu pairs at 7.03 Å, half at 7.05 Å and all at 8.34 Å", "energy_meV_per_magnetic_atom": -0.1}, {"order": "parallel spins", "energy_meV_per_magnetic_atom": 0}, {"order": "spins opposed in none of the Pu–Pu pairs at 7.03 Å, none at 7.05 Å and all at 8.34 Å", "energy_meV_per_magnetic_atom": 0.1}]}, "ground_state": {"method": "r²SCAN+rVV10", "program": "Our DFT code, and our DFT code for spin–orbit coupling", "energy_above_hull_meV_per_atom": 4}, "notes_on_the_results": {"notes": ["By their coarse meshes of k-points, the list's energies can be several meV off.", "The magnetic order is undecided, since the lowest states are too close to rank with confidence. One of them has opposed spins and no net moment, and the values are for another. The spins lie 7.0 Å or more apart and hardly couple, so they would be paramagnetic at all but the lowest temperatures.", "No state is clearly lower than this one, of those found from seven collinear starts. The list's distances and energies, per Pu, are from rougher runs with fewer k-points, on the structure relaxed from parallel spins. With the two compared states relaxed and with the full k-points, the lowest of them lies 0.3 meV per Pu below this state, which is too little to count. The gap depends on the order: in r²SCAN+rVV10 and on the same k-points, another state, with opposed spins and no net moment, has a gap that is 0.07 eV wider. The list leaves out further states, from +1.2 up.", "The earlier builds can't add it with PAW files that hold 4f electrons in the core. The runs started from the ground state's moments, but not from its filling of the f orbitals, and may have ended in another. The two runs' gaps are 0.80 eV with the coupling and 1.06 eV without it, and the gap that is given adds that change to the ground state's own. The run with the coupling was started afresh, and also from the state without it. They ended up to 0.7 meV per atom apart, and the lowest is given, though there may be lower states. The spins' common axis was held where it started, and another may be lower in energy."]}}